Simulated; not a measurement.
{"formula": "KLiThBr6", "space_group": "P-31c", "property": "orbital make-up of the electronic states", "method": {"name": "r²SCAN+rVV10, with Löwdin's projections of the states", "program": "our DFT code", "known_error": "In our tests on 61 crystals, our DFT code and VASP agreed within 0.05 eV on a centre and 1 point on a share nine times in ten, but another choice of orbitals often changes a share by 10 to 60% of itself, and typically moves a centre by 0.1 eV, or by 0.3 for an early metal's d and 0.7 for a metal's p."}, "notes": ["Our DFT code projects the states on free atoms' orbitals, made orthogonal by Löwdin's method, and our own script averages over energy, so counts and shares are approximate.", "A shell's centre is the mean energy of the middle 80% of its filled states, over all its element's atoms, and its marks are the means around their 10% and 90% points. Its count includes its share of the bonds, so a formally empty shell has one too.", "Energies are from the valence-band top, and states are counted down to −12 eV, or −17 for K 3p, Th 6d and Br 4p. A shell may have gaps between its marks, so its centre is a mean and needn't be a level. Weight in a distant band can pull a mark far out, and the centre too.", "The shares of the highest filled and the lowest empty state are means over any states that are degenerate with them. Those within 0.3 eV can differ, since a flatter band nearby can outweigh that state.", "In reality the 5f states of Th are much changed by spin–orbit coupling and by correlation, which are left out, so their figures are only a rough guide.", "The rest of the states lies in shells that aren't named, such as most elements' outer s, or in no orbital, as between the atoms. Most metals' empty p shells aren't projected on, so their neighbours' counts and shares take in part of that weight.", "The d shell of Th is wide enough to take in part of the neighbours' states, so its weight in the filled states can be too high.", "The f shell of Th is empty in the free atom, so its count is mixed in from other states, and its weight in the filled states depends much on the projection.", "r²SCAN puts the empty f levels of Th too low, so their share of the lowest empty states can be too high.", "These states are calculated without spin–orbit coupling, which would split Br 4p, Th 5f and Th 6d.", "The remaining notes are on the crystal's structure and ground state.", "The gap of a halide in r²SCAN+rVV10 is typically 25 to 35% too narrow, by our tests.", "With spin–orbit coupling a gap in r²SCAN+rVV10 is usually too narrow, so it needn't be nearer the real one than the gap without."], "values": {"filled_shells": {"K 3p": {"electrons_per_atom": 6.0, "centre_eV": -11.45, "lower_mark_eV": -11.6, "upper_mark_eV": -11.4}, "Th 6d": {"electrons_per_atom": 2.1, "centre_eV": null, "lower_mark_eV": null, "upper_mark_eV": -0.8}, "Th 5f": {"electrons_per_atom": 0.6, "centre_eV": -0.57, "lower_mark_eV": -1.3, "upper_mark_eV": -0.2}, "Br 4p": {"electrons_per_atom": 5.5, "centre_eV": -0.92, "lower_mark_eV": -2.0, "upper_mark_eV": -0.1}}, "shares_within_0.3_eV_of_the_valence_band_top_percent": {"Br 4p": 97, "Th 5f": 2, "Th 6d": 1, "the rest": 1}, "shares_within_0.3_eV_of_the_conduction_band_bottom_percent": {"Th 5f": 94, "Br 4p": 3, "Th 6d": 1, "the rest": 2}, "shares_of_the_highest_filled_state_percent": {"Br 4p": 98, "Th 5f": 1, "the rest": 1}, "shares_of_the_lowest_empty_state_percent": {"Th 5f": 98, "the rest": 1}}, "structure": {"cell": {"a": 7.184, "c": 13.882}, "sites": [["K", "2b", 0, 0, 0], ["Li", "2c", "1/3", "2/3", 0.25], ["Th", "2d", "2/3", "1/3", 0.25], ["Br", "12i", 0.0098, 0.3714, 0.1336]], "relaxed_in": "r²SCAN+rVV10", "starting_structure": "a calculated one from the Alexandria database"}, "ground_state": {"method": "r²SCAN+rVV10", "program": "our DFT code", "energy_above_hull_meV_per_atom": 24, "magnetic_order": "none"}, "notes_on_the_results": {"notes": ["Part of Th 6d lies far down, among the s bands, which pull its lower mark down to −13.2 eV, and can pull its centre too, which comes out at −2.91 eV, so neither is given as a value.", "The highest energy at which K 3p holds most of the states is −11.41 eV, and the next band begins 9.15 eV above that."]}, "run_times": {"this_property": ["Our DFT code, r²SCAN+rVV10 single point with density of states (18 atoms, 48 k-points, 324-point k-mesh for the density of states): 29 s on 16 vCPUs (AMD EPYC)."]}}